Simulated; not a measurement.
{"material": "amorphous SiO₂/largely crystalline HfO₂ with an oxide layer of 50% Ge and 50% Lu, at 10.9×10¹⁴ cations/cm²", "family": "thinner and thicker dipole layers between amorphous silica and largely crystalline hafnia", "design": {"dopant": "Ge", "codopant": "Lu", "share": 50, "cations": 12}, "added_cations_1e14_per_cm2": {"Ge": 5.44, "Lu": 5.44}, "method": "Learned potentials made this structure. NEP89 quenched the two films, and PET-MAD relaxed them, and then, with every mass set to 25 u, melted the middle of the stack at 5000 K, held it at 3200 K for 4.5 ps, cooled it to 1400 K in 9 ps and then to 100 K, and relaxed it. r²SCAN at 500 eV (PAW, Γ point, dipole correction) then relaxed it for up to 12 steps, towards 0.12 eV/Å. Atoms tagged 0 stayed where the potentials put them, and those tagged 2 moved as one body. The undoped stacks' and crystalline oxides' values were calculated beforehand in the DFT code, with the same PAW files. A threshold shift is the vacuum step of a blank, which is the same stack with a layer of HfO₂, less this stack's. The blank's layer has as many cations as this one. What HSE06 adds to the blank is taken from a blank with eight. No cell was tested for whether bonds still join the silica to the hafnia.", "check_against_measurements": "At this dose the method failed its check. With La, Al and Y, mean shifts from the blank were 0.37 V off, where predicting no shift gives 0.29, though the three came out in the measured order. From the stack with no layer, which wasn't the check's zero, they were 0.20 V off. The measured values were interpolated or scaled from other doses, and the other elements and quantities are unchecked at this one. No measured shift was compared for Ge. No measured shift was compared for Lu.", "limits": "There is no silicon channel, gate metal or fixed charge, and the layer was put at the interface by hand. The potentials have no explicit long-range electrostatics. PET-MAD's energies favour large dipoles more than r²SCAN's do, so it probably exaggerates differences between layers. The slab's free faces can set its gap. The melt's height is fixed by an assumed volume for each oxide, which the added thickness mostly repeats.", "note": "This is one small glass. Its step scatters from glass to glass by 0.6 to 1.2 V, depending on the layer, so only the mean of many is a prediction. A state's shares are as the DFT code divides it among the atoms, and another division would give other shares.", "zero_of_the_shifts": "The blank only adds HfO₂ to HfO₂, which should shift nothing, yet its vacuum step lies 0.41 ± 0.05 V from that of the stack with no layer, for an unknown cause. So the zero of these shifts is unsure by about that much, and those from the blank were mostly more negative than the measured ones. This layer's mean shift is negative from the blank and positive from the stack with no layer, so the calculation doesn't show which way it moves a threshold.", "threshold_shift_of_all_cells_V": {"mean": -0.181, "standard_error": 0.082, "cells": 127, "mean_from_the_stack_with_no_layer": 0.219}, "r2SCAN": {"vacuum_step_hafnia_less_silica_eV": -1.681, "slab_gap_eV": 3.372, "highest_filled_state_shares": {"Si": 0.0, "O": 0.95, "Hf": 0.04, "Lu": 0.0, "Ge": 0.0}, "lowest_empty_state_shares": {"Si": 0.01, "O": 0.57, "Hf": 0.08, "Lu": 0.04, "Ge": 0.31}, "threshold_shift_V": -0.433, "largest_force_left_eV_per_angstrom": 0.226, "dopants": {"Ge": {"effective_coordination_number": 4.09, "oxygen_bond_angstrom": 1.779, "share_of_its_oxygens_on_Si": 0.26, "share_of_its_oxygens_on_Hf": 0.57}, "Lu": {"effective_coordination_number": 5.24, "oxygen_bond_angstrom": 2.209, "share_of_its_oxygens_on_Si": 0.39, "share_of_its_oxygens_on_Hf": 0.5}}, "Si_O_Si_bridges": 38, "oxygens_on_one_Si": 21, "O_O_bonds": 0}, "structure_from_the_learned_potentials": {"cell_angstrom": [10.5, 10.5, 31.0], "elements": "Si O Si O Si O Si Si O O O Si O Si O O O Si O O O O Si O Si O O O O Si O O O O O O Si Si Si Si Si O O O O O Si O O O O O O O O O Si O O O Si Si O O O Si O Si O O Si Si O O Hf Hf O O Hf O Hf O O O O Hf Hf O Hf O Hf O O Hf O O O O O Hf O Hf O O O O Hf O O O O Hf O O Hf O O Hf Hf O O Hf O Hf Hf O Hf O O O Hf O O O Hf O O O O O O Hf Hf O O O Lu Lu Ge O O O O O Lu O O Ge O Ge O Lu O O Ge O Lu Ge Lu Ge O O O O O O O", "tags": "010100001111110111111101100110010010111010000111100000100001010011010010121221122121122112221112211121211111221211112211122212121221221222121222111111111111111111111111111111111", "positions_angstrom": [[3.743, 9.258, 7.588], [0.104, 0.767, 12.698], [0.996, 9.025, 6.747], [2.601, 3.865, 10.595], [5.669, 6.847, 7.754], [3.729, 0.395, 7.802], [1.188, 6.043, 6.427], [9.689, 3.949, 6.196], [9.554, 4.54, 15.273], [1.705, 0.275, 15.577], [6.39, 5.085, 13.458], [8.727, 0.896, 9.587], [1.328, 7.683, 10.466], [1.253, 4.381, 11.412], [6.398, 7.084, 9.18], [6.992, 8.211, 21.152], [3.771, 1.658, 11.146], [5.86, 5.212, 11.844], [0.18, 4.554, 10.215], [9.039, 9.852, 10.095], [0.437, 3.471, 12.479], [2.679, 0.232, 13.002], [3.985, 4.706, 6.549], [8.724, 2.328, 13.561], [3.234, 0.176, 11.452], [5.349, 4.508, 5.623], [6.988, 3.467, 7.457], [8.795, 1.769, 10.948], [4.382, 9.583, 11.433], [10.188, 5.199, 8.862], [9.614, 4.097, 7.823], [3.803, 3.943, 15.937], [8.946, 6.193, 9.146], [3.477, 3.138, 6.787], [2.965, 3.906, 13.365], [4.702, 2.614, 8.869], [5.487, 1.312, 16.328], [8.84, 9.055, 11.508], [4.047, 3.053, 10.385], [4.295, 1.884, 7.484], [9.089, 1.192, 12.445], [2.595, 9.152, 6.439], [4.532, 5.652, 7.799], [8.241, 4.316, 5.491], [0.747, 9.041, 8.358], [9.636, 4.448, 18.03], [1.058, 7.42, 12.015], [7.944, 7.782, 11.153], [4.962, 6.536, 11.866], [8.18, 1.117, 6.452], [0.695, 7.567, 6.08], [9.844, 1.242, 8.462], [0.072, 10.287, 6.259], [0.232, 5.026, 5.61], [1.944, 10.278, 10.503], [2.716, 5.594, 6.024], [6.854, 4.629, 6.305], [5.634, 1.477, 6.672], [7.288, 1.22, 8.863], [5.39, 0.077, 17.448], [9.772, 1.103, 6.81], [5.583, 4.681, 20.572], [5.046, 8.304, 7.252], [3.22, 8.6, 8.981], [7.224, 5.332, 10.967], [7.661, 6.593, 10.063], [6.85, 6.189, 6.815], [1.777, 8.952, 9.586], [0.929, 5.877, 8.038], [10.278, 2.436, 6.012], [0.64, 0.482, 16.771], [7.044, 1.832, 7.367], [5.449, 2.487, 17.481], [3.042, 2.944, 23.497], [5.391, 1.26, 19.378], [1.793, 6.436, 25.083], [5.897, 4.691, 25.507], [3.745, 6.122, 17.578], [3.238, 10.009, 21.371], [0.647, 4.687, 25.509], [1.794, 2.938, 25.083], [6.235, 3.063, 20.211], [8.292, 2.938, 23.497], [4.097, 1.239, 21.962], [4.405, 1.284, 15.214], [9.705, 8.186, 23.979], [7.044, 2.939, 25.084], [2.16, 4.847, 21.061], [3.047, 2.938, 21.323], [0.649, 8.187, 25.503], [4.456, 8.19, 23.979], [5.571, 9.94, 23.693], [4.587, 4.282, 21.812], [5.524, 8.62, 16.782], [9.11, 2.894, 19.825], [0.649, 1.189, 25.506], [8.291, 6.442, 23.496], [6.944, 0.89, 20.849], [9.486, 4.606, 21.784], [2.224, 7.281, 16.943], [3.09, 4.692, 25.455], [8.607, 6.52, 21.217], [0.319, 6.435, 23.693], [8.16, 1.473, 17.906], [2.108, 7.613, 18.97], [0.059, 6.416, 20.312], [8.238, 9.893, 21.387], [9.46, 8.24, 21.878], [0.322, 2.939, 23.693], [3.04, 9.938, 23.495], [9.322, 1.187, 21.814], [9.706, 4.687, 23.98], [1.473, 9.928, 20.594], [4.496, 4.373, 19.244], [5.099, 4.578, 17.328], [9.287, 9.78, 19.7], [8.341, 1.192, 25.455], [1.792, 9.937, 25.08], [10.494, 8.157, 19.143], [7.155, 4.433, 17.876], [5.679, 7.957, 18.56], [9.706, 1.189, 23.979], [5.898, 1.189, 25.508], [7.042, 6.439, 25.082], [7.903, 2.75, 21.441], [3.091, 8.189, 25.453], [3.02, 5.914, 19.595], [3.09, 1.19, 25.448], [4.081, 6.37, 14.475], [8.338, 4.69, 25.451], [4.456, 4.69, 23.98], [4.972, 6.338, 20.361], [8.341, 8.189, 25.455], [8.29, 9.94, 23.498], [0.343, 4.39, 20.164], [5.57, 2.939, 23.694], [3.041, 6.439, 23.496], [5.899, 8.192, 25.506], [6.307, 6.149, 16.254], [0.317, 9.938, 23.693], [5.906, 8.109, 14.468], [4.458, 1.189, 23.977], [7.044, 9.939, 25.084], [5.57, 6.441, 23.692], [4.196, 8.277, 21.75], [8.555, 7.106, 19.159], [8.529, 6.261, 17.28], [0.769, 3.992, 16.715], [5.434, 8.12, 20.351], [2.056, 8.103, 13.092], [0.036, 7.283, 17.28], [3.558, 8.539, 16.289], [7.102, 5.064, 21.082], [5.147, 3.892, 11.224], [4.27, 8.169, 12.894], [0.582, 1.883, 17.625], [9.738, 0.234, 15.86], [5.87, 6.355, 14.541], [7.594, 9.117, 16.724], [10.057, 3.405, 14.026], [0.716, 9.864, 17.945], [2.757, 1.945, 14.239], [3.576, 1.826, 19.676], [4.808, 9.868, 20.009], [8.117, 0.258, 16.516], [1.146, 2.572, 20.754], [0.906, 9.831, 13.833], [3.06, 4.974, 14.68], [0.242, 0.904, 19.713], [8.343, 3.206, 18.242], [6.938, 1.14, 15.583], [1.653, 4.775, 18.563], [1.748, 5.722, 15.613], [8.293, 10.203, 12.545], [0.9, 2.734, 14.993], [10.173, 8.357, 12.315], [1.243, 5.839, 12.199]]}, "structure_after_r2SCAN": {"cell_angstrom": [10.5, 10.5, 31.0], "elements": "Si O Si O Si O Si Si O O O Si O Si O O O Si O O O O Si O Si O O O O Si O O O O O O Si Si Si Si Si O O O O O Si O O O O O O O O O Si O O O Si Si O O O Si O Si O O Si Si O O Hf Hf O O Hf O Hf O O O O Hf Hf O Hf O Hf O O Hf O O O O O Hf O Hf O O O O Hf O O O O Hf O O Hf O O Hf Hf O O Hf O Hf Hf O Hf O O O Hf O O O Hf O O O O O O Hf Hf O O O Lu Lu Ge O O O O O Lu O O Ge O Ge O Lu O O Ge O Lu Ge Lu Ge O O O O O O O", "tags": "010100001111110111111101100110010010111010000111100000100001010011010010121221122121122112221112211121211111221211112211122212121221221222121222111111111111111111111111111111111", "positions_angstrom": [[3.743, 9.258, 7.588], [0.068, 0.546, 12.528], [0.996, 9.025, 6.747], [2.56, 3.624, 10.62], [5.669, 6.847, 7.754], [3.729, 0.395, 7.802], [1.188, 6.043, 6.427], [9.689, 3.949, 6.196], [9.884, 3.967, 15.47], [2.172, -0.377, 15.575], [6.585, 4.618, 13.27], [8.717, 0.836, 9.58], [1.364, 7.538, 10.413], [1.234, 4.222, 11.398], [6.398, 7.084, 9.18], [7.372, 6.951, 21.204], [3.914, 1.389, 10.989], [5.94, 4.988, 11.761], [0.177, 4.504, 10.205], [9.024, 9.767, 10.06], [0.416, 3.385, 12.514], [2.692, 0.179, 12.966], [3.985, 4.706, 6.549], [8.797, 2.052, 13.644], [3.292, -0.009, 11.464], [5.349, 4.508, 5.623], [6.988, 3.467, 7.457], [8.718, 1.656, 10.977], [4.375, 9.327, 11.59], [10.188, 5.199, 8.862], [9.614, 4.097, 7.823], [4.215, 3.094, 15.725], [8.946, 6.193, 9.146], [3.477, 3.138, 6.787], [3.07, 3.216, 13.372], [4.702, 2.614, 8.869], [5.971, 0.23, 16.102], [8.885, 8.925, 11.469], [4.03, 2.871, 10.387], [4.295, 1.884, 7.484], [9.051, 0.99, 12.427], [2.595, 9.152, 6.439], [4.532, 5.652, 7.799], [8.241, 4.316, 5.491], [0.747, 9.041, 8.358], [10.0, 3.349, 18.179], [1.145, 7.268, 11.976], [7.968, 7.648, 11.177], [5.129, 6.355, 11.986], [8.18, 1.117, 6.452], [0.695, 7.567, 6.08], [9.844, 1.242, 8.462], [0.072, 10.287, 6.259], [0.232, 5.026, 5.61], [1.954, 10.12, 10.574], [2.716, 5.594, 6.024], [6.854, 4.629, 6.305], [5.634, 1.477, 6.672], [7.288, 1.22, 8.863], [5.88, -0.945, 17.326], [9.772, 1.103, 6.81], [6.044, 3.381, 20.419], [5.046, 8.304, 7.252], [3.22, 8.6, 8.981], [7.222, 5.177, 10.796], [7.646, 6.531, 10.039], [6.85, 6.189, 6.815], [1.768, 8.861, 9.587], [0.929, 5.877, 8.038], [10.278, 2.436, 6.012], [1.122, -0.47, 16.783], [7.044, 1.832, 7.367], [5.836, 1.489, 17.126], [3.445, 1.586, 23.409], [5.871, 0.0, 19.241], [2.196, 5.078, 24.995], [6.3, 3.333, 25.419], [4.111, 5.058, 17.594], [3.58, 8.623, 21.265], [1.05, 3.329, 25.422], [2.197, 1.581, 24.995], [6.818, 1.828, 19.874], [8.695, 1.58, 23.41], [4.396, -0.158, 21.868], [4.913, 0.1, 14.943], [10.108, 6.828, 23.891], [7.447, 1.581, 24.996], [2.623, 3.514, 21.021], [3.473, 1.601, 21.247], [1.052, 6.829, 25.416], [4.859, 6.833, 23.891], [5.974, 8.582, 23.606], [5.085, 2.866, 21.65], [5.952, 7.544, 16.835], [9.557, 1.592, 19.761], [1.052, -0.169, 25.418], [8.694, 5.084, 23.409], [7.309, -0.362, 20.812], [9.892, 3.221, 21.732], [2.613, 6.358, 17.129], [3.493, 3.334, 25.368], [9.015, 5.178, 21.192], [0.722, 5.077, 23.606], [8.477, 0.384, 17.841], [2.585, 6.428, 19.188], [0.51, 5.079, 20.418], [8.605, 8.614, 21.306], [9.916, 6.963, 21.736], [0.724, 1.581, 23.605], [3.443, 8.58, 23.408], [9.726, -0.122, 21.739], [10.109, 3.329, 23.892], [1.742, 8.564, 20.56], [4.992, 3.198, 19.071], [5.538, 3.573, 17.176], [9.649, 8.547, 19.618], [8.744, -0.166, 25.367], [2.195, 8.579, 24.993], [10.973, 6.927, 19.503], [7.582, 3.406, 17.697], [6.253, 6.72, 18.562], [10.109, -0.169, 23.892], [6.301, -0.169, 25.421], [7.445, 5.082, 24.994], [8.345, 1.479, 21.355], [3.494, 6.831, 25.366], [3.485, 4.654, 19.591], [3.493, -0.167, 25.361], [4.256, 5.736, 14.463], [8.741, 3.332, 25.364], [4.859, 3.332, 23.892], [5.464, 5.047, 20.357], [8.744, 6.832, 25.368], [8.693, 8.582, 23.41], [0.793, 3.085, 20.123], [5.973, 1.581, 23.607], [3.444, 5.081, 23.409], [6.302, 6.834, 25.418], [6.555, 5.289, 16.143], [0.72, 8.58, 23.606], [6.15, 7.459, 14.613], [4.861, -0.169, 23.89], [7.447, 8.581, 24.996], [5.973, 5.083, 23.604], [4.589, 6.951, 21.667], [8.968, 5.846, 19.28], [9.0, 5.274, 17.268], [1.06, 3.079, 16.75], [5.873, 6.845, 20.302], [2.138, 7.948, 13.068], [0.491, 6.216, 17.562], [3.976, 7.62, 16.56], [7.541, 3.698, 21.05], [5.11, 3.74, 11.201], [4.405, 7.939, 13.094], [0.906, 0.909, 17.63], [10.22, -0.791, 15.836], [6.045, 5.718, 14.482], [8.086, 8.009, 16.762], [10.277, 2.928, 14.073], [1.3, 8.87, 17.886], [3.24, 1.337, 14.565], [4.128, 0.696, 19.55], [5.177, 8.607, 19.913], [8.57, -0.848, 16.483], [1.587, 1.241, 20.69], [0.947, 9.71, 13.761], [3.323, 4.278, 14.654], [0.578, -0.32, 19.636], [8.656, 2.118, 18.27], [7.446, -0.031, 15.432], [2.097, 3.568, 18.559], [2.074, 4.868, 15.751], [8.263, 10.01, 12.521], [1.04, 1.959, 14.895], [10.243, 8.206, 12.257], [1.37, 5.685, 12.164]]}, "run_times": ["melt and quench of 2 cells with the learned potential PET-MAD, 64 runs (177 atoms): 4,263 to 6,006 s each on 4 vCPUs (AMD EPYC).", "r²SCAN relaxation, 127 runs (177 atoms): 154 to 1,325 s each on 16 vCPUs (AMD EPYC, Intel Xeon).", "HSE06 single point, 4 runs (177 atoms): 616 to 988 s each on 16 vCPUs (AMD EPYC, Intel Xeon).", "r²SCAN relaxation (177 atoms): 655 s on 16 vCPUs (Intel Xeon)."]}